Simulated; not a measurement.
{"step": "RuCl2(CO)3* → RuCl2(CO)2* + CO*", "covered_by": "CH3*, 6 in the cell, or 5.6 a nm²", "face": "RuAl(100)", "about": "Part of a network of reactions for the thermal atomic layer deposition of RuAl on itself. The slab was cut from the crystal at rev-vdW-DF2's lattice (a = 2.993 Å), and is 8.8 Å thick, with its lowest 57% of atoms held and Al outermost. In rev-vdW-DF2 it had the lowest surface energy of 8 endings of 5 low-index faces that aren't polar, each in its smallest cell, at chemical potentials midway between those of the film's equilibria with its two neighbouring solids. In rev-vdW-DF2's tests of this slab with Cl, CO and an adatom, a finer k-mesh than the energies' moved an energy of adsorption by up to 0.02 eV (0.9%), a wider cell (where the site was the same) by 0.02 eV (0.9%), and more held layers by 0.02 eV (1.2%), where the percentages are of those energies' mean size.", "method": "Plane-wave PAW DFT in our DFT code. rev-vdW-DF2 made the structures and vibrations, from starts that learned potentials proposed, and r²SCAN+rVV10, optB88-vdW and RPBE are single points on those structures. optB88-vdW is close kin to rev-vdW-DF2, so their agreement shows little. RPBE has no dispersion, so it binds large fragments too weakly, to the slab and to each other. A star marks what is adsorbed. Energies are electronic, with no zero-point energy unless they say so. PET-MAD ran with D3 dispersion. The slab is Al48Ru36, with its lowest 48 atoms held, in a cell of 1.07 nm² by 27.5 Å, with a dipole correction. Its k-mesh is 2×2 shifted for structures and 3×3 for energies, which are extrapolated from a Gaussian smearing of 0.2 eV. Each energy had a search for lower electronic states. rev-vdW-DF2's also tested for a magnet, and the other methods have spin only where it found one. In a bond or a structure the slab's atoms are marked (s) and the layer's (l), and z is from the slab's highest atom under the layer alone. Atoms count as bonded within 1.22 times the sum of their covalent radii plus 0.1 Å, and hollows of different stacking aren't told apart. Wavenumbers are with the slab held still, so by the reduced mass the stretch of a bond to one of its atoms is too low, by up to about half where that atom is much the lighter. The layer is held still too, so the stretch of a heavy atom's bond to one of its light atoms can be several times too low. The layer's copies are spectators, and whatever the equation names is added to them. Every structure has that same count, which stay whole on the slab but are arranged anew, and its energy is taken against the layer alone, as its own search arranged it, which needn't be the lowest way. What is added can squeeze the spectators into the rest of a small cell, which can cost more than on a wide face at this coverage. Only a metal atom that is added, bare or in a complex, may bond to spectators, and not if one of its ligands is their like. Any other bond to one counts as another species, and so as another step. Whether such a layer would form, or last at a process's temperature, isn't tested here. Each reactant and product is at its lowest found, in a cell of its own with the whole layer. But RuCl2(CO)3* was sought by landing the free molecule, so a lower form may lie behind a barrier. A path may pass through such a form, and the values still count from the given one.", "the_layer_alone_in_rev-vdW-DF2": {"copies_by_their_bonds": {"C to 1 Al": 6}}, "search": "The learned potential PET-MAD began 18 scans and 40 guesses with the bonds half made, tried tops in 64 further arrangements of the spectators, and refined the lowest. DFT tried 3 of its lowest paths, and a lower one may exist. Moves between sites, of the spectators too, are taken to be faster than the step.", "known_errors": ["Against 15 barriers of small molecules on Ru, Rh, Ir and NiAl, derived from measurements (three are those of functionals that match molecular beams, one of them RPBE), the mean absolute error was 0.41 eV (46% of the mean size) in rev-vdW-DF2, 0.50 (55%) in r²SCAN+rVV10, 0.35 (39%) in optB88-vdW and 0.16 (18%) in RPBE. On average rev-vdW-DF2 put the 7 from the gas 0.56 eV (77%) too low, the 5 splittings on the surface 0.29 eV (31%) too low and the 3 recombinations 0.28 eV (22%) too high. In rev-vdW-DF2, 29 differences between them of over 0.2 eV (0.87 on average) were 58% off, and 86% had the right sign. So rev-vdW-DF2 missed our pass mark (0.2 eV and 25%, with differences under 50% off and 85% right in sign). RPBE met it. Trends between faces are barely tested. No measured case had a halogen, a precursor or a large ligand, or was on Mo or a silicide.", "In all 26 whole reactions that were checked against tabulated enthalpies (of metal halides, carbonyls and RuO₄), all four methods put the way from the gaseous precursor to the film too far uphill, by a mean 1.6 to 1.9 eV a molecule (47% to 57% of the mean size). Their spread doesn't show this error, and how it's shared among the steps is unknown.", "That check is of clean faces. Among spectators only two values were checked, water's binding among O on Ru and CO's barrier to burning among O on Rh (with 0.44 of a layer, against the measured 0.5), and the mean absolute error was 0.18 eV (20% of the mean size) in rev-vdW-DF2, 0.33 (37%) in r²SCAN+rVV10, 0.18 (21%) in optB88-vdW and 0.27 (30%) in RPBE. These are too few for a pass.", "A lower arrangement may exist. A fragment that is no step's reactant has seldom had such a start.", "Of 161 random states and tops on covered faces, a search twice as long from another seed found one lower by over 0.1 eV for 29 (18%), by 1.12 eV at most, and only a higher one for 25. It found one for 1 of the 2 that had none.", "In 14 random cases with no spin in the narrower cells, VASP's r²SCAN+rVV10 gave the saddles' heights over their two ends within 0.008 eV of this program's on average (1.0% of their mean size), and 0.04 eV at worst."], "outcome": "The top is a saddle that was converged on DFT's forces, with a negative curvature along its mode. DFT relaxations from its two sides gave the structures before and after it. Those could stop at 0.05 eV/Å, so either may be a shelf and no true minimum.", "top_above_the_reactants_eV": {"covered": {"rev-vdW-DF2": 1.04, "r²SCAN+rVV10": 1.08, "optB88-vdW": 1.06, "RPBE": 1.15, "range": "0.11 eV, 10% of their mean size (0.04 eV without RPBE)"}, "clean": {"rev-vdW-DF2": 0.72, "r²SCAN+rVV10": 0.67, "optB88-vdW": 0.82, "RPBE": 1.06}}, "top_above_the_free_molecule_eV": {"covered": {"rev-vdW-DF2": -1.69, "r²SCAN+rVV10": -1.89, "optB88-vdW": -1.87, "RPBE": 0.7, "range": "2.59 eV, 168% of their mean size (0.20 eV without RPBE)", "signs": "differ, but only by RPBE's"}, "clean": {"rev-vdW-DF2": -3.74, "r²SCAN+rVV10": -3.91, "optB88-vdW": -3.79, "RPBE": -2.18}}, "rise_of_the_top_from_the_clean_face_eV": {"rev-vdW-DF2": 2.05, "r²SCAN+rVV10": 2.01, "optB88-vdW": 1.92, "RPBE": 2.88, "range": "0.96 eV, 43% of their mean size (0.13 eV without RPBE)", "signs": "agree"}, "rates": {"about": "By transition-state theory, at kT/h over the highest in free energy of the top and the two sides, with no tunnelling, diffusion or count of equivalent paths. Where two fragments meet, a constant is per site, and is to be multiplied by both coverages. The adsorbate's atoms vibrate harmonically on a rigid slab, with imaginary modes and those under 50 cm⁻¹ raised to that, which understates the entropy of what is loosely bound. They leave out the layer's own vibrations and the entropy of its arrangements. The products apart have no energy here, so no rise to them is counted.", "°C": [200, 300, 400], "forward": {"rev-vdW-DF2_zero_point_change_to_the_top_eV": -0.04, "rev-vdW-DF2_prefactor_over_the_top_at_300_°C_per_s": "5.5e+13", "log10_rate_constant_per_s": {"rev-vdW-DF2": [3.0, 5.0, 6.3], "r²SCAN+rVV10": [2.6, 4.6, 6.0], "optB88-vdW": [2.8, 4.8, 6.2], "RPBE": [1.9, 4.0, 5.5], "range": [1.1, 1.0, 0.8], "range_without_RPBE": [0.4, 0.4, 0.3]}}, "from_the_gas": {"about": "Of an ideal gas that is trapped at every collision, and then either leaves or takes this step, on 15 sites a nm². It assumes a free way to where the path begins, which may be a ready hole in the layer, so the real chance may be orders of magnitude lower.", "collisions_per_site_and_s_at_10_Pa": [5000.0, 4600.0, 4200.0], "log10_chance_per_collision_if_the_way_in_is_free": {"rev-vdW-DF2": [0.0, 0.0, 0.0], "r²SCAN+rVV10": [0.0, 0.0, 0.0], "optB88-vdW": [0.0, 0.0, 0.0], "RPBE": [-13.6, -12.1, -11.1], "range": [13.6, 12.1, 11.1], "range_without_RPBE": [0.0, 0.0, 0.0]}}}, "in_rev-vdW-DF2": {"apart": {"RuCl2(CO)3*": "C to 1 Al; O to 1 Al; Cl to 1 Al (×2)"}, "along_the_path": {"before": {"eV_against_the_top_on_the_structures_mesh": -0.32, "parting_Ru1–C4_Å": 1.97, "bonded": "Ru to 1 Al; Cl to 1 Al (×2)"}, "top": {"eV_against_the_top_on_the_structures_mesh": 0.0, "parting_Ru1–C4_Å": 2.61, "bonded": "Ru to 2 Al; Cl to 1 Al (×2)"}, "after": {"eV_against_the_top_on_the_structures_mesh": -0.28, "parting_Ru1–C4_Å": 4.57, "bonded": "Ru to 2 Al; C to 1 Al; Cl to 1 Al (×2)"}}, "at_the_top": {"bonds_to_the_slab_Å": {"Ru1–Al(s)": [2.71, 2.94], "Cl8–Al(s)": [2.26], "Cl9–Al(s)": [2.28]}, "own_bonds_Å": {"Ru1–C2": 1.86, "C2–O3": 1.16, "C4–O5": 1.14, "Ru1–C6": 1.86, "C6–O7": 1.16, "Ru1–Cl8": 2.45, "Ru1–Cl9": 2.41}, "bader_charge_e": -1.59, "bader_charges_e": {"Ru1": 0.31, "C2": 0.9, "O3": -1.09, "C4": 1.06, "O5": -1.12, "C6": 0.84, "O7": -1.11, "Cl8": -0.7, "Cl9": -0.67}, "work_function_eV": {"the_layer_alone": 4.9, "with_it": 5.25}, "wavenumbers_cm-1": "128i 25 51 67 73 82 95 107 113 122 147 154 176 224 234 255 269 315 442 448 493 511 522 615 1941 1991 2042", "to_the_nearest_spectators_Å": ["C2–H(l) 2.19", "Cl8–H(l) 2.56", "Cl8–H(l) 2.68"], "structure_Å": "Ru1 0.00 0.00 2.05; C2 0.76 -1.55 2.73; O3 1.37 -2.33 3.33; C4 0.06 0.62 4.58; O5 -0.16 -0.05 5.47; C6 -1.71 -0.62 2.44; O7 -2.72 -1.05 2.82; Cl8 -0.47 2.41 2.00; Cl9 2.28 0.77 2.05; Al(s) -1.79 0.14 -0.28; Al(s) 0.61 -1.42 -0.17; Al(s) -0.19 2.69 -0.22; Al(s) 2.36 1.04 -0.21; H(l) -0.94 -2.85 2.28; H(l) -2.94 1.77 2.22; H(l) 1.15 4.49 2.49"}}, "notes": ["RuCl2(CO)3* is bound differently on the clean face (Ru to 1 Al; O to 1 Al; Cl to 1 Al (×2)), so the two faces' values are of unlike states."], "doubts": ["The barrier to getting through the layer from the gas has no estimate here, and may be what limits this step.", "Some of these results are doubtful; see the notes after them."], "notes_on_the_results": {"doubts": ["In rev-vdW-DF2 2 of 5 starts of RuCl2(CO)3* on the clean face didn't stay as they were. The lowest of those became Ru(CO)3* + 2 Cl*, 1.53 eV below the given state, which may be short-lived.", "On PET-MAD 28 of 112 starts of RuCl2(CO)3* on the clean face broke up, so it may split as it lands. Its state is only the lowest that stayed whole."]}, "run_times": ["a search for a fragment's layers with the learned potential PET-MAD (140 atoms): 3,608 s on 16 vCPUs (AMD EPYC).", "anneals by molecular dynamics, and relaxations with a learned potential, and not DFT (108 atoms): 121 s on one shared H100.", "relaxations with a learned potential, and not DFT (108 atoms): 1 s on one shared H100.", "rev-vdW-DF2 relaxation of a slab in our DFT code, 5 runs (108 atoms): 53 to 452 s each on 16 vCPUs (AMD EPYC, Intel Xeon).", "rev-vdW-DF2 single point on a slab in our DFT code, with a search for lower electronic states, 4 runs (108 to 117 atoms): 46 to 266 s each on 16 vCPUs (AMD EPYC, Intel Xeon).", "a search for a fragment's poses with the learned potential PET-MAD (93 atoms): 1,838 s on 16 vCPUs (Intel Xeon).", "a search for a step's saddles with the learned potential PET-MAD, 2 runs (93 to 117 atoms): 840 to 3,069 s each on 16 vCPUs (AMD EPYC).", "a search for a fragment's poses among spectators with the learned potential PET-MAD (117 atoms): 1,878 s on 16 vCPUs (Intel Xeon).", "rev-vdW-DF2 search for a saddle and its ends in our DFT code, with the learned potential PET-MAD choosing the steps (117 atoms): 835 s on 16 vCPUs (AMD EPYC).", "r²SCAN+rVV10 single point on a slab in our DFT code, with a search for lower electronic states, 2 runs (108 to 117 atoms): 190 to 618 s each on 16 vCPUs (Intel Xeon).", "optB88-vdW single point on a slab in our DFT code, with a search for lower electronic states, 2 runs (108 to 117 atoms): 84 to 120 s each on 16 vCPUs (Intel Xeon).", "RPBE single point on a slab in our DFT code, with a search for lower electronic states, 2 runs (108 to 117 atoms): 32 to 78 s each on 16 vCPUs (AMD EPYC, Intel Xeon).", "rev-vdW-DF2 force constants of an adsorbate by finite differences in our DFT code, 2 runs (117 atoms): 388 to 446 s each on 16 vCPUs (AMD EPYC, Intel Xeon)."]}